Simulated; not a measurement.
{"formula": "Y2Cu", "space_group": "C2/m", "property": "magnetic ground state among collinear orders", "method": {"name": "r²SCAN", "program": "dft", "known_error": "On metals with no moment on V to Ni or in an f shell in our tests, it told rightly whether a magnet has a net moment or is an antiferromagnet in 4 of 7, gave moments to 7 of 18 that have no magnetic order, and made weak magnets' moments several times too large. Its competing phases and elements may have used any of our builds. Put on one zero, their energies agreed within 0.13 meV per atom in nine of ten, but about one magnetic run in fifty ended in another state."}, "notes": ["The moments are spins alone, and a site's is that within a sphere whose radius is about 0.4 of its atom's shortest bond.", "A label such as Y1 counts that element's sites, in the structure's order.", "r²SCAN can give a metal moments that are too large, or that the real one lacks, and can choose the wrong order."], "caution": "Some of these results are doubtful; see the notes after them.", "values": {"magnetic_order": "ferromagnetic", "kind_of_order_is_decided_in_this_method": false, "net_moment_μB_per_formula_unit": 0.72, "magnetisation_T": 0.11, "site_moments_μB": {"Y1": 0.12, "Y2": 0.11}, "spin_polarisation_at_fermi_level_percent": -5, "list_of_orders": [{"order": "parallel spins", "energy_meV_per_magnetic_atom": 0}, {"order": "no moments", "energy_meV_per_magnetic_atom": 31}]}, "structure": {"cell": {"a": 12.645, "b": 3.667, "c": 8.202, "beta": 126.05}, "sites": [["Y", "4i", 0.0912, 0, 0.3853], ["Y", "4i", 0.3387, 0, 0.93], ["Cu", "4i", 0.3811, 0, 0.3243]], "relaxed_in": "r²SCAN", "starting_structure": "a calculated one from the Alexandria database"}, "ground_state": {"method": "r²SCAN", "program": "dft", "energy_above_hull_meV_per_atom": 21}, "notes_on_the_results": {"notes": ["By their coarse meshes of k-points, the list's energies can be several meV off.", "The polarisation is averaged over about 0.1 eV, and is negative since it favours the minority spin.", "Another structure of this formula, one built by analogy with a form of Y₂Au, in space group Pnma, lies 18 meV per atom below the crystal.", "The magnetic order is undecided, since a rougher run with opposed spins, which are slight within the atomic spheres, ended near or below parallel spins and wasn't followed up. The values are for the lowest of the other states.", "No state is clearly lower than this one, of those found from seven collinear starts. The list's distances and energies, per Y, are from rougher runs with fewer k-points, on the structure relaxed from parallel spins. With the two compared states relaxed and with the full k-points, the best other state lies 22 meV per Y higher. One rougher run, whose opposed spins are slight within the atomic spheres, ended 2.3 meV per Y above parallel spins, and isn't counted among the other states. So parallel spins may lead by less or not at all."]}}